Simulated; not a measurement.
{"formula": "KCaAlF6", "space_group": "Imma", "property": "refractive index and optical absorption", "method": {"name": "r²SCAN by independent particles, moved to HSE06's gap, without excitons, local fields, phonons or spin–orbit coupling", "program": "dft", "known_error": "In our tests on 54 crystals with direct gaps over 1.2 eV, it missed the refractive index measured below the gap by 3% on average, while Abbe numbers were about a quarter too high, and absorption near the edge was often only half the measured."}, "notes": ["The onsets rest on HSE06's gap, which is too narrow in such halides, and leave out excitons, which lower a real edge and so take back part of that error. In our tests on five, that gap lay from 1.5 eV under the measured edge of absorption to 0.3 above it.", "The remaining notes are on the crystal's structure and ground state.", "The gap of a halide in r²SCAN is typically 25 to 35% too narrow, by our tests."], "structure": {"cell": {"a": 7.075, "b": 7.458, "c": 9.646}, "sites": [["K", "4e", 0, 0.25, 0.5945], ["Ca", "4a", 0, 0, 0], ["Al", "4c", 0.25, 0.25, 0.25], ["F", "4e", 0, 0.25, 0.2013], ["F", "4e", 0, 0.25, 0.8798], ["F", "16j", 0.2202, 0.0813, 0.3791]], "relaxed_in": "r²SCAN", "starting_structure": "a calculated one from the Alexandria database"}, "values": {"refractive_index_at_long_wavelengths": 1.39, "electronic_permittivity": 1.92, "refractive_index_at_589_nm": 1.39, "refractive_index_at_589_nm_by_polarisation": {"along a": 1.39, "along b": 1.4, "along c": 1.39}, "birefringence_at_long_wavelengths": 0.007, "birefringence_at_589_nm": 0.007, "abbe_number": 120, "onset_of_direct_absorption_at_1_per_μm_eV": 9.53, "onset_above_band_gap_eV": 0.36, "onset_of_direct_absorption_at_10_per_μm_eV": 10.25, "direct_absorption_at_589_nm_per_μm": 0, "efficiency_of_an_ideal_solar_cell_0.5_μm_thick_by_direct_absorption_percent": 0.0}, "ground_state": {"method": "r²SCAN", "program": "dft", "energy_above_hull_meV_per_atom": 27, "magnetic_order": "none"}, "notes_on_the_results": {"notes": ["Every transition is moved up by 1.37 eV, which makes the least direct gap 9.28 eV, as in HSE06. The band gap in HSE06 is 9.17 eV, and without phonons nothing is absorbed between the two.", "The transition across r²SCAN's least direct gap, at Γ, is forbidden or nearly so: its Kane energy 2|p|²/m is under 0.01 eV. The first transition at that point whose mean Kane energy is 1 eV or more lies 0.24 eV higher.", "The polarisations' onsets lie close together: their spread, from where one reaches 1 per μm to where all do, is 0.04 eV.", "Up to 16 eV, the mean ε₂, smoothed by 0.1 eV, has peaks of 1.6 at 11.9 eV, 1.5 at 12.9 eV and 1.8 at 14.2 eV."]}, "run_times": {"this_property": ["HSE06 single point with band energies (18 atoms, 3×3×3 k-mesh, bands at 6 k-points): 13 s on 16 vCPUs (Intel Xeon).", "r²SCAN single point with independent-particle optics (18 atoms, 4×4×4 k-mesh, 141 bands, k·p interpolation between the k-points): 70 s on 4 vCPUs (Intel Xeon).", "r²SCAN single point with independent-particle optics (18 atoms, 4×4×4 k-mesh, 1 k-point for the optics, 54 empty bands): 25 s on 4 vCPUs (Intel Xeon).", "Together these used 9.8 vCPU-minutes."]}}